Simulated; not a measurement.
{"material": "amorphous Nd₂O₃ on monolayer MoTe₂", "family": "amorphous insulators on monolayer channels", "design": {"channel": "MoTe2", "host": "Nd", "guest": null, "share": 0.5, "nitrogen": 0}, "what": "one periodic stack of partly crystallised Nd₂O₃ and monolayer MoTe₂, with two interfaces", "formula": "Mo12Nd50H8O79Te24", "method": "A stack is periodic, with one perfect trigonal prismatic sheet of 12 formula units between the two faces of a film of the insulator. The film was melted and quenched alone by the learned potential PET-MAD, with every mass set to 25 u, and four hydrogens on each face, which extra anions balance (two H₂O in an oxide). Restraints kept it within 21 Å, the anions apart, and each hydrogen on an anion near its face. That potential, with D3's dispersion, laid the sheet on the film and set the stack's height. Then r²SCAN+rVV10 relaxed its atoms for up to about eight steps at Γ, and r²SCAN at one other k-point lined up the sheet and the film's middle by the potentials at their atoms. The insulator's edges are medians over 6 cells of the glass alone, which PET-MAD quenched and r²SCAN relaxed. They are from PBE0 with 1/ε∞ of exact exchange, in one snapshot of PET-MAD's zero-point and 300 K vibrations. The sheet is cut from the 2H crystal, as r²SCAN+rVV10 relaxes that. Its edges are the free sheet's in HSE06, each moved as spin–orbit coupling moves r²SCAN's. The code is our DFT code, but for the crystal, the spin–orbit shifts and the glass's ε∞, which are VASP's.", "check_against_measurements": {"summary": "This method failed its check, against 20 barriers for holes by photoemission on MoS₂ and WS₂ of one or more layers. A change of insulator was 1.31 eV off (root mean square), where 0.5 was allowed and predicting no change gives 1.28. The values were 1.0 eV off, and the worst, one each of TiO₂ and ZnO, 2.5 eV. Three changes of channel on silica were 0.95 eV off, against 0.57. Six conduction edges by internal photoemission were from 0.4 eV too low to 1.4 eV too high. These figures are from before hydrogen was tethered to the anions in the melt. The channel's gap, which the barrier for electrons subtracts, is unchecked, as are the density, the permittivity and the bonds.", "properties": {}}, "known_limit": "Where our DFT code holds a lanthanide's 4f shell in the core, it uses pslibrary's PAW files with an added f projector. That projector was set by agreement with VASP, so a repeat in VASP isn't wholly independent.", "caveats": ["The barriers rest on the dipoles of the film's faces, which the potential and the assumed amount of hydrogen set, and the standard errors leave that out. The potential feels no long-range field, and nothing keeps a film unpolarised. So a stack's barriers are for the film's middle, between faces whose own can differ by 2 eV. An insulator that is grown on a sheet may meet it quite differently, and its screening of the sheet's gap isn't included.", "A stack has a gap if r²SCAN gives it over 0.3 eV at its one k-point. The others are averaged in, and the mean is unsound if they are the majority.", "The learned potential treated Nd as La. DFT has Nd with its 4f shell in the core, so the edges leave out any 4f levels.", "By our own rule, a cell is partly crystallised if its cations' strongest Bragg peak is over half a perfect crystal's. Glassy ones have 0.15 to 0.4 of it, and some lie between.", "The hybrid's gaps of these glasses can miss those of real films by about 2 eV either way. Silica's is 9.9 eV against a measured 8.9 (Afanas'ev and Stesmans, 2000).", "The quick quench leaves defects in some films, such as molecules of water, or silicon with under four anions."], "this_stack": {"electron_barrier_ev": 2.534, "hole_barrier_ev": 1.046, "r2scan_gap_at_one_k_point_ev": 0.852}, "mean_of_all_stacks": {"electron_barrier_ev": 2.948, "hole_barrier_ev": 0.632, "percent_with_a_gap": 93.75}, "partly_crystallised": true, "strongest_bragg_peak_of_the_cations": 0.622, "closest_pair_across_without_hydrogen": {"atoms": "Te–O", "angstrom": 2.87}, "hydrogens_on_no_anion": 0, "quench_ps": 15.3, "structure_from_learned_potential": {"lattice_angstrom": [[12.271, 0.0, 0.0], [-6.135, 10.627, 0.0], [0.0, 0.0, 26.029]], "sites_fractional": [["Mo", 0.1755, 0.6752, 0.0584], ["Te", 0.8397, 0.34, 0.9924], ["Te", 0.8388, 0.34, 0.1282], ["Mo", 0.3437, 0.0092, 0.0588], ["Te", 0.0057, 0.6717, 0.9912], ["Te", 0.0088, 0.6731, 0.1282], ["Mo", 0.1728, 0.1759, 0.059], ["Te", 0.8379, 0.842, 0.9921], ["Te", 0.8433, 0.8418, 0.1305], ["Mo", 0.3422, 0.5083, 0.059], ["Te", 0.0042, 0.1724, 0.991], ["Te", 0.0079, 0.1757, 0.1295], ["Mo", 0.5055, 0.8406, 0.0606], ["Te", 0.1747, 0.5074, 0.9892], ["Te", 0.1778, 0.5111, 0.1268], ["Mo", 0.506, 0.3392, 0.0601], ["Te", 0.1731, 0.0075, 0.9902], ["Te", 0.1749, 0.0077, 0.1249], ["Mo", 0.6744, 0.6784, 0.0619], ["Te", 0.34, 0.3404, 0.9902], ["Te", 0.34, 0.3409, 0.1283], ["Mo", 0.8406, 0.0074, 0.0616], ["Te", 0.5096, 0.6766, 0.9913], ["Te", 0.5057, 0.6743, 0.1296], ["Mo", 0.6707, 0.1729, 0.0603], ["Te", 0.342, 0.8423, 0.9898], ["Te", 0.3386, 0.8418, 0.1285], ["Mo", 0.8407, 0.5077, 0.0605], ["Te", 0.5079, 0.1747, 0.9897], ["Te", 0.5063, 0.1743, 0.1297], ["Mo", 0.0046, 0.8381, 0.0592], ["Te", 0.6736, 0.5115, 0.9942], ["Te", 0.6733, 0.5079, 0.1292], ["Mo", 0.0089, 0.3418, 0.0595], ["Te", 0.674, 0.0065, 0.9925], ["Te", 0.6726, 0.0077, 0.1296], ["O", 0.3326, 0.7409, 0.5549], ["Nd", 0.5663, 0.8403, 0.7426], ["Nd", 0.1131, 0.3189, 0.6182], ["O", 0.52, 0.5087, 0.8443], ["Nd", 0.7477, 0.9271, 0.6226], ["O", 0.4167, 0.6179, 0.7576], ["O", 0.5491, 0.5115, 0.4159], ["O", 0.8776, 0.1893, 0.4252], ["Nd", 0.448, 0.9751, 0.6297], ["O", 0.8085, 0.9814, 0.2486], ["Nd", 0.8746, 0.8296, 0.5112], ["O", 0.0894, 0.259, 0.313], ["O", 0.9506, 0.7878, 0.8842], ["O", 0.6827, 0.072, 0.8683], ["O", 0.9713, 0.9628, 0.3482], ["O", 0.8678, 0.4838, 0.4228], ["Nd", 0.1974, 0.4917, 0.7408], ["O", 0.9807, 0.0228, 0.4605], ["Nd", 0.9068, 0.5267, 0.5097], ["Nd", 0.5494, 0.181, 0.5146], ["Nd", 0.8783, 0.836, 0.278], ["Nd", 0.1915, 0.1561, 0.504], ["Nd", 0.5381, 0.5304, 0.507], ["Nd", 0.0947, 0.9136, 0.407], ["O", 0.8865, 0.1653, 0.6172], ["O", 0.012, 0.3919, 0.2339], ["O", 0.2241, 0.839, 0.6494], ["O", 0.4459, 0.9443, 0.7572], ["O", 0.7519, 0.636, 0.7803], ["Nd", 0.8804, 0.1715, 0.5149], ["O", 0.4032, 0.2772, 0.7779], ["O", 0.2449, 0.9412, 0.8357], ["Nd", 0.5514, 0.1949, 0.7403], ["Nd", 0.0828, 0.7057, 0.8551], ["O", 0.5325, 0.1714, 0.8334], ["O", 0.6558, 0.1352, 0.6761], ["Nd", 0.5474, 0.8394, 0.5155], ["O", 0.9217, 0.4009, 0.6797], ["O", 0.1188, 0.6097, 0.4761], ["O", 0.4374, 0.9648, 0.2713], ["Nd", 0.0912, 0.2837, 0.4049], ["O", 0.8869, 0.5199, 0.8428], ["O", 0.2227, 0.1918, 0.4094], ["Nd", 0.5957, 0.8912, 0.2791], ["Nd", 0.7476, 0.2887, 0.8603], ["O", 0.0871, 0.2734, 0.7091], ["Nd", 0.4034, 0.6238, 0.852], ["O", 0.2133, 0.4191, 0.8283], ["O", 0.777, 0.2906, 0.5207], ["O", 0.2265, 0.5261, 0.6534], ["O", 0.1066, 0.9939, 0.2489], ["O", 0.4284, 0.2907, 0.4992], ["Nd", 0.2324, 0.5321, 0.5176], ["Nd", 0.7573, 0.6166, 0.6182], ["Nd", 0.861, 0.1864, 0.7171], ["O", 0.6437, 0.3913, 0.8865], ["Nd", 0.2119, 0.49, 0.2897], ["O", 0.6526, 0.3906, 0.3564], ["O", 0.3808, 0.1336, 0.6806], ["O", 0.4254, 0.7872, 0.3396], ["Nd", 0.4443, 0.2923, 0.8626], ["Nd", 0.4457, 0.6115, 0.6339], ["O", 0.7856, 0.9604, 0.7172], ["O", 0.6772, 0.8076, 0.3353], ["O", 0.6604, 0.4058, 0.7178], ["O", 0.6261, 0.3549, 0.5937], ["O", 0.7741, 0.9605, 0.5325], ["O", 0.1087, 0.2962, 0.5007], ["O", 0.1019, 0.9693, 0.7106], ["Nd", 0.1119, 0.9409, 0.618], ["O", 0.7858, 0.2808, 0.7754], ["Nd", 0.7729, 0.2918, 0.6153], ["Nd", 0.7747, 0.6095, 0.3958], ["O", 0.5712, 0.8945, 0.4304], ["O", 0.4289, 0.6319, 0.4758], ["Nd", 0.2386, 0.1938, 0.7192], ["O", 0.3578, 0.4535, 0.5695], ["Nd", 0.9118, 0.5321, 0.2673], ["Nd", 0.5887, 0.4434, 0.2773], ["Nd", 0.2119, 0.8537, 0.7385], ["Nd", 0.4573, 0.2971, 0.401], ["O", 0.7709, 0.6232, 0.3056], ["Nd", 0.7427, 0.6001, 0.8651], ["Nd", 0.0776, 0.5923, 0.3864], ["O", 0.3985, 0.2991, 0.3143], ["O", 0.8857, 0.8474, 0.6156], ["Nd", 0.8726, 0.5134, 0.747], ["Nd", 0.8883, 0.8101, 0.7298], ["O", 0.4371, 0.5674, 0.2679], ["Nd", 0.5435, 0.5009, 0.7458], ["O", 0.5857, 0.034, 0.5602], ["Nd", 0.2019, 0.8147, 0.5176], ["O", 0.7194, 0.3956, 0.2395], ["Nd", 0.4367, 0.9618, 0.3806], ["O", 0.2188, 0.4944, 0.3792], ["O", 0.126, 0.6283, 0.7342], ["O", 0.9383, 0.3955, 0.3339], ["O", 0.5468, 0.1639, 0.4245], ["O", 0.0331, 0.4449, 0.5732], ["Nd", 0.7955, 0.9577, 0.4012], ["Nd", 0.4128, 0.276, 0.6089], ["O", 0.6437, 0.662, 0.6801], ["O", 0.3694, 0.0684, 0.571], ["Nd", 0.1871, 0.8343, 0.2779], ["Nd", 0.2, 0.1428, 0.3138], ["Nd", 0.8923, 0.1848, 0.2751], ["Nd", 0.084, 0.6085, 0.6378], ["O", 0.3804, 0.3899, 0.6788], ["O", 0.9622, 0.7391, 0.4558], ["O", 0.2766, 0.893, 0.4391], ["O", 0.9925, 0.7367, 0.2404], ["O", 0.6079, 0.7042, 0.5707], ["O", 0.0149, 0.6912, 0.5715], ["O", 0.9114, 0.6603, 0.6791], ["O", 0.282, 0.7243, 0.852], ["Nd", 0.4522, 0.9467, 0.8481], ["Nd", 0.494, 0.6788, 0.3895], ["O", 0.1103, 0.9499, 0.5275], ["Nd", 0.759, 0.2824, 0.3829], ["O", 0.1507, 0.6316, 0.2921], ["O", 0.5301, 0.8351, 0.6533], ["O", 0.259, 0.994, 0.3416], ["O", 0.0368, 0.7397, 0.3507], ["O", 0.0204, 0.7555, 0.7799], ["O", 0.7515, 0.5902, 0.527], ["O", 0.7124, 0.0852, 0.3265], ["O", 0.5483, 0.8224, 0.8324], ["O", 0.1795, 0.1637, 0.6059], ["O", 0.7279, 0.7652, 0.4426], ["H", 0.027, 0.3933, 0.1976], ["H", 0.4675, 0.0463, 0.2559], ["H", 0.1086, 0.9895, 0.212], ["H", 0.4556, 0.5968, 0.2328], ["H", 0.1842, 0.9683, 0.8395], ["H", 0.1509, 0.3697, 0.8536], ["H", 0.7006, 0.0041, 0.8691], ["H", 0.9676, 0.8512, 0.9096]]}, "structure_after_r2scan": {"lattice_angstrom": [[12.271, 0.0, 0.0], [-6.135, 10.627, 0.0], [0.0, 0.0, 26.029]], "sites_fractional": [["Mo", 0.2001, 0.6977, 0.0644], ["Te", 0.8645, 0.345, 0.9931], ["Te", 0.8638, 0.3454, 0.1385], ["Mo", 0.3854, 0.0125, 0.0652], ["Te", 0.0329, 0.6774, 0.993], ["Te", 0.033, 0.677, 0.1392], ["Mo", 0.1993, 0.1978, 0.0653], ["Te", 0.8665, 0.8483, 0.9945], ["Te", 0.8662, 0.8439, 0.1398], ["Mo", 0.3852, 0.5121, 0.0641], ["Te", 0.0302, 0.1763, 0.9937], ["Te", 0.0337, 0.1809, 0.1393], ["Mo", 0.514, 0.8278, 0.0656], ["Te", 0.199, 0.5116, 0.002], ["Te", 0.2019, 0.5143, 0.1249], ["Mo", 0.5148, 0.3283, 0.0652], ["Te", 0.1982, 0.0106, 0.0036], ["Te", 0.1994, 0.0113, 0.1259], ["Mo", 0.6996, 0.6986, 0.0659], ["Te", 0.3658, 0.3437, 0.992], ["Te", 0.3669, 0.3466, 0.1379], ["Mo", 0.8844, 0.0125, 0.068], ["Te", 0.534, 0.6815, 0.9925], ["Te", 0.5317, 0.6784, 0.1378], ["Mo", 0.6978, 0.1968, 0.0657], ["Te", 0.3673, 0.8471, 0.9922], ["Te", 0.3644, 0.8455, 0.1382], ["Mo", 0.8834, 0.5124, 0.0657], ["Te", 0.5325, 0.1788, 0.9925], ["Te", 0.5323, 0.1802, 0.1388], ["Mo", 0.0129, 0.8243, 0.0659], ["Te", 0.7003, 0.5155, 0.0045], ["Te", 0.6991, 0.5132, 0.1289], ["Mo", 0.0141, 0.3268, 0.0651], ["Te", 0.7014, 0.0126, 0.0054], ["Te", 0.6972, 0.0123, 0.129], ["O", 0.3303, 0.7324, 0.5439], ["Nd", 0.5572, 0.8387, 0.7316], ["Nd", 0.103, 0.3218, 0.6093], ["O", 0.5139, 0.5089, 0.8353], ["Nd", 0.7404, 0.9173, 0.6176], ["O", 0.4088, 0.6166, 0.7463], ["O", 0.5484, 0.505, 0.4139], ["O", 0.8704, 0.1906, 0.4295], ["Nd", 0.4443, 0.9726, 0.6243], ["O", 0.8151, 0.9978, 0.2493], ["Nd", 0.8752, 0.8293, 0.5091], ["O", 0.1007, 0.2791, 0.324], ["O", 0.9379, 0.7483, 0.8873], ["O", 0.6333, 0.064, 0.8852], ["O", 0.9761, 0.992, 0.352], ["O", 0.8673, 0.483, 0.4224], ["Nd", 0.1889, 0.489, 0.73], ["O", 0.9827, 0.0284, 0.46], ["Nd", 0.8917, 0.5144, 0.5111], ["Nd", 0.5382, 0.1647, 0.5088], ["Nd", 0.8763, 0.8492, 0.2873], ["Nd", 0.1931, 0.1624, 0.507], ["Nd", 0.5334, 0.5231, 0.5031], ["Nd", 0.0871, 0.9257, 0.4108], ["O", 0.873, 0.1596, 0.6147], ["O", 0.0555, 0.4093, 0.2406], ["O", 0.2176, 0.8351, 0.6403], ["O", 0.431, 0.9367, 0.7456], ["O", 0.7455, 0.6301, 0.7732], ["Nd", 0.8632, 0.1698, 0.5185], ["O", 0.3853, 0.2752, 0.7691], ["O", 0.2308, 0.9203, 0.8267], ["Nd", 0.538, 0.1859, 0.7341], ["Nd", 0.0733, 0.693, 0.8412], ["O", 0.5119, 0.1643, 0.8253], ["O", 0.6418, 0.1317, 0.6683], ["Nd", 0.5451, 0.8306, 0.5121], ["O", 0.9146, 0.3966, 0.6808], ["O", 0.0989, 0.5977, 0.4856], ["O", 0.4321, 0.9675, 0.2877], ["Nd", 0.0804, 0.273, 0.4134], ["O", 0.8735, 0.5047, 0.8351], ["O", 0.2257, 0.197, 0.4143], ["Nd", 0.6159, 0.9247, 0.2852], ["Nd", 0.7203, 0.2725, 0.853], ["O", 0.0819, 0.2733, 0.7014], ["Nd", 0.401, 0.6262, 0.836], ["O", 0.2049, 0.4325, 0.818], ["O", 0.7534, 0.2823, 0.5208], ["O", 0.215, 0.525, 0.643], ["O", 0.1038, 0.9982, 0.254], ["O", 0.4301, 0.2889, 0.5007], ["Nd", 0.2426, 0.5366, 0.5026], ["Nd", 0.7498, 0.6163, 0.6097], ["Nd", 0.8531, 0.18, 0.7088], ["O", 0.6293, 0.3832, 0.8827], ["Nd", 0.2118, 0.5106, 0.3114], ["O", 0.6547, 0.3897, 0.3554], ["O", 0.3756, 0.132, 0.6732], ["O", 0.425, 0.7673, 0.3374], ["Nd", 0.4349, 0.2957, 0.8522], ["Nd", 0.4367, 0.6035, 0.627], ["O", 0.7736, 0.9557, 0.7097], ["O", 0.6948, 0.8294, 0.3341], ["O", 0.6487, 0.3951, 0.719], ["O", 0.6377, 0.3889, 0.5962], ["O", 0.7695, 0.9563, 0.5281], ["O", 0.0926, 0.2883, 0.5103], ["O", 0.0965, 0.9662, 0.7033], ["Nd", 0.1127, 0.9437, 0.6126], ["O", 0.7637, 0.2519, 0.7713], ["Nd", 0.7671, 0.3013, 0.6147], ["Nd", 0.7744, 0.6084, 0.4002], ["O", 0.5717, 0.893, 0.4273], ["O", 0.4381, 0.6316, 0.4692], ["Nd", 0.2319, 0.1943, 0.7066], ["O", 0.3493, 0.4525, 0.5604], ["Nd", 0.8897, 0.5437, 0.2797], ["Nd", 0.5786, 0.4484, 0.2849], ["Nd", 0.2013, 0.8513, 0.7288], ["Nd", 0.4548, 0.2884, 0.4006], ["O", 0.7579, 0.6304, 0.311], ["Nd", 0.7375, 0.5863, 0.8563], ["Nd", 0.0752, 0.6287, 0.4], ["O", 0.3978, 0.2849, 0.317], ["O", 0.8864, 0.8489, 0.6103], ["Nd", 0.8577, 0.5037, 0.7422], ["Nd", 0.877, 0.7967, 0.7192], ["O", 0.4252, 0.5413, 0.2882], ["Nd", 0.5386, 0.4976, 0.738], ["O", 0.5676, 0.0163, 0.5515], ["Nd", 0.186, 0.7986, 0.5169], ["O", 0.7151, 0.4302, 0.2326], ["Nd", 0.4218, 0.9342, 0.383], ["O", 0.1814, 0.49, 0.401], ["O", 0.1189, 0.6279, 0.7308], ["O", 0.9001, 0.3712, 0.3223], ["O", 0.5289, 0.1448, 0.4206], ["O", 0.9819, 0.4258, 0.5762], ["Nd", 0.7989, 0.9716, 0.404], ["Nd", 0.4178, 0.2781, 0.6036], ["O", 0.6407, 0.6628, 0.6745], ["O", 0.3697, 0.0738, 0.5676], ["Nd", 0.1676, 0.8371, 0.2879], ["Nd", 0.1939, 0.1486, 0.3181], ["Nd", 0.9135, 0.2118, 0.2817], ["Nd", 0.0651, 0.6011, 0.6347], ["O", 0.3835, 0.3962, 0.6695], ["O", 0.9692, 0.7359, 0.4553], ["O", 0.2409, 0.8379, 0.4308], ["O", 0.9861, 0.7401, 0.24], ["O", 0.607, 0.6979, 0.5664], ["O", 0.0005, 0.6892, 0.5694], ["O", 0.8973, 0.6442, 0.6729], ["O", 0.2775, 0.7222, 0.8498], ["Nd", 0.4371, 0.9371, 0.8365], ["Nd", 0.5253, 0.6886, 0.3865], ["O", 0.1134, 0.9515, 0.5212], ["Nd", 0.7541, 0.2781, 0.3844], ["O", 0.1325, 0.6402, 0.3103], ["O", 0.5219, 0.8283, 0.6432], ["O", 0.245, 0.9989, 0.3482], ["O", 0.0046, 0.7545, 0.3504], ["O", 0.0074, 0.7514, 0.772], ["O", 0.748, 0.5936, 0.5171], ["O", 0.7265, 0.0951, 0.3333], ["O", 0.5425, 0.8282, 0.8205], ["O", 0.182, 0.1679, 0.6044], ["O", 0.7351, 0.7695, 0.4375], ["H", 0.0863, 0.4212, 0.2059], ["H", 0.4491, 0.0517, 0.2798], ["H", 0.0956, 0.9766, 0.2181], ["H", 0.454, 0.6041, 0.2613], ["H", 0.1918, 0.9715, 0.8254], ["H", 0.1404, 0.3951, 0.8438], ["H", 0.6704, 0.0109, 0.886], ["H", 0.9656, 0.8344, 0.8961]]}, "definitions": "The barrier for holes is the channel's valence edge less the insulator's, and that for electrons is the insulator's conduction edge less the channel's. By our own rule, the glass's valence edge passes over one filled level for every 20 anions, which in oxides usually puts it 0.2 to 0.7 eV under the highest, and with nitrogen can put it further. Its conduction edge passes over up to as many empty levels that are spread over fewer than ten atoms.", "run_times": ["r²SCAN and HSE06 on the channel in our DFT code, 2 runs (3 to 12 atoms): 17 to 235 s each on 16 vCPUs (AMD EPYC, Intel Xeon).", "melt, quench and vibrations of the glass with PET-MAD, 6 runs (95 atoms): 1,860 to 2,078 s each on 4 vCPUs (AMD EPYC).", "r²SCAN relaxation of the glass in our DFT code, 6 runs (95 atoms): 143 to 691 s each on 16 vCPUs (AMD EPYC, Intel Xeon).", "levels of the glass in our DFT code, once with HSE06 and twice with dielectric-dependent PBE0, 6 runs (95 atoms): 255 to 420 s each on 16 vCPUs (AMD EPYC, Intel Xeon).", "melt and quench of the film with PET-MAD, 16 runs (137 atoms): 1,646 to 2,741 s each on 4 vCPUs (AMD EPYC).", "relaxation of the sheet on the film with PET-MAD and D3, 16 runs (173 atoms): 263 to 683 s each on 4 vCPUs (AMD EPYC, Intel Xeon).", "r²SCAN+rVV10 relaxation of the stack in our DFT code, 16 runs (173 atoms): 135 to 342 s each on 16 vCPUs (AMD EPYC, Intel Xeon)."]}